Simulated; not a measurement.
{"formula": "Zr5Fe4Cu", "space_group": "P4/mmm", "property": "magnetic moments under pressure", "method": {"name": "r²SCAN, from cells of slightly less and more volume with the shape and atoms relaxed, at 0 K", "program": "dft", "known_error": "In our tests of r²SCAN on three strongly magnetic metals, the net moment's fall with pressure was within 12% of the measured one in two of them, but three times too small in YFe₂, and in 29 crystals whose d ln m/d ln V was 1 or more, another meta-GGA found no magnetic order in half, and typically differed by a factor of two in the rest."}, "notes": ["The remaining notes are on the crystal's structure and ground state.", "r²SCAN puts the magnetic metals Cr, Fe and Co too low in energy beside many of their compounds, so one that has been made can seem unstable, most of all where that element is among its competing phases.", "r²SCAN can give a metal moments that are too large, or that the real one lacks, and can choose the wrong order."], "structure": {"cell": {"a": 3.223, "c": 16.144}, "sites": [["Zr", "1a", 0, 0, 0], ["Zr", "2g", 0, 0, 0.1989], ["Zr", "2g", 0, 0, 0.3947], ["Fe", "2h", 0.5, 0.5, 0.0991], ["Fe", "2h", 0.5, 0.5, 0.3006], ["Cu", "1d", 0.5, 0.5, 0.5]], "relaxed_in": "r²SCAN", "starting_structure": "a calculated one from the Alexandria database"}, "values": {"log_moment_slope_with_log_volume": 2.93, "hydrostatic_bulk_modulus_GPa": 106}, "ground_state": {"method": "r²SCAN", "program": "dft", "energy_above_hull_meV_per_atom": 105, "magnetic_order": "antiferromagnetic"}, "notes_on_the_results": {"notes": ["With 2% less and more volume (steps of 0.02 in ln V), and the shape and atoms relaxed, in the same magnetic order, the pressure changes by +2.23 and −2.03 GPa, which is a bulk modulus of 106 GPa. Each 1% of volume changes a by 0.33% and c by 0.34%.", "The integral of the spin density's size, which is 1.23 μB per atom, changes by −6.00% when squeezed and by +5.71% when stretched, so d ln m/d ln V is 2.93."]}, "run_times": {"this_property": ["r²SCAN relaxation in a fixed cell, 5 runs (20 atoms, 256 k-points, spin-polarised): from 70 s (2 steps) to 2.0 min (3 steps) on 16 vCPUs, summing to 8.1 min."]}}